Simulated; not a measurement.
{"formula": "AgZnF3", "space_group": "Pm-3m", "property": "surface energy and band edges", "of": {"face": "(2 1 0)", "termination": "half a plane of AgF, with ZnF2 at 0.89 Å beneath it as cut"}, "method": {"name": "r²SCAN on a slab", "program": "dft"}, "notes": ["The cut leaves half of one plane on each side, and a face that ends in a whole plane can have very different values.", "The cut breaks 28.2 Ag–F (2.82 Å) and 8.5 Zn–F (1.99 Å) bonds per nm², for the two new faces together.", "The slab is bare and stoichiometric. A learned potential (PET-OMat) chose its cut and starting positions, from which r²SCAN relaxed it, with its middle held.", "The remaining notes are on the crystal's structure and ground state.", "A real form can lie above another if it is made at high pressure or temperature. DFT can also misrank two forms, as r²SCAN puts rutile above anatase, and hcp Co above bcc.", "r²SCAN puts Cu's and Ag's filled d levels too high, so such a compound's gap is typically 1 to 2 eV too narrow, and can close."], "caution": "Some of these results are doubtful; see the notes after them.", "structure": {"cell": {"a": 3.984}, "sites": [["Ag", "1a", 0, 0, 0], ["Zn", "1b", 0.5, 0.5, 0.5], ["F", "3c", 0, 0.5, 0.5]], "relaxed_in": "r²SCAN", "starting_structure": "a calculated one from the Materials Project", "slab": {"atoms": 90, "thickness_A": 16.0, "surface_cell": {"a": 7.97, "b": 8.91, "gamma": 90.0}}}, "values": {"surface_energy_J_per_m2": null, "ionisation_energy_eV": null, "electron_affinity_eV": null}, "ground_state": {"method": "r²SCAN", "program": "dft", "energy_above_hull_meV_per_atom": 33, "magnetic_order": "none"}, "notes_on_the_results": {"notes": ["More than 3.5 Å below the face, neighbouring atoms move 0.5 Å against each other as the slab relaxes, so it may no longer be a piece of this crystal. So its figures are unreliable, and none is given as a value.", "The remaining notes are on the crystal's structure and ground state.", "The crystal lies 33 meV per atom above another structure of this formula, one built by analogy in space group R-3c."], "on_the_method": {"known_error": "None applies, since it gives no value."}}, "run_times": {"this_property": ["The learned potential PET-OMat, first guess at the structure, which DFT may not use (5 atoms): 14 s on 4 vCPUs (AMD EPYC).", "The learned potential PET-OMat, screening and relaxations of candidate slabs, 3 runs (at most 128 atoms): from 75 s (1 face) to 4.2 min (7 faces) on 16 vCPUs (AMD EPYC), summing to 6.8 min.", "r²SCAN relaxation in a fixed cell, 7 runs (cell with vacuum): from 22 s (30 atoms, 15 k-points, 6 steps) to 3.5 min (90 atoms, 6 k-points, 7 steps) on 16 vCPUs (AMD EPYC), summing to 7.5 min.", "r²SCAN single point, 8 runs: from 5 s (5 atoms, 252 k-points) to 77 s (40 atoms, 18 k-points, cell with vacuum) on 4 vCPUs (AMD EPYC), summing to 4.0 min.", "r²SCAN single point, 5 runs (cell with vacuum): from 27 s (45 atoms, 18 k-points) to 55 s (90 atoms, 9 k-points) on 16 vCPUs (AMD EPYC), summing to 3.0 min.", "r²SCAN single point with band energies, 3 runs (cell with vacuum): from 53 s (45 atoms, 18 k-points, bands at 26 k-points) to 1.8 min (90 atoms, 9 k-points, bands at 16 k-points) on 16 vCPUs (AMD EPYC), summing to 3.7 min.", "r²SCAN single point with band energies, 2 runs (5 atoms, bands at 1 k-point): 3 s (108 k-points) and 4 s (128 k-points) on 4 vCPUs (AMD EPYC).", "HSE06 single point (5 atoms, 128 k-points): 6 s on 16 vCPUs (AMD EPYC).", "HSE06 single point (30 atoms, 8 k-points, cell with vacuum): 5.0 min on 16 vCPUs (AMD EPYC).", "Together these used 7.2 vCPU-hours.", "These runs were for 4 cuts of its faces together."]}}